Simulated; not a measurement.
{"formula": "Ti4AsSe5", "space_group": "C2/m", "property": "electric field gradients and quadrupole couplings", "method": {"name": "r²SCAN", "program": "dft", "known_error": "In our tests on 74 crystals, none a known magnet or with a U, 83 quadrupole couplings lay typically 10% from the measured ones, but small ones can be far off, and in four salts with nearly degenerate d orbitals Fe's Mössbauer splittings were mostly 1.6 to 3 times too large."}, "notes": ["The gradients are for atoms at rest. Vzz is the tensor's principal value of largest size. A coupling is the size of eQVzz/h, for the isotope's tabulated quadrupole moment Q (Stone, IAEA, INDC(NDS)-0833, 2021). A site's number counts its element's sites in the structure's order.", "The gradients are those of the magnetic state, whose order, uneven filling of the orbitals or slight distortion can give a site a gradient or an asymmetry that the structure's symmetry forbids. Where it makes a site's atoms differ, the largest is given. An NQR line leaves out the hyperfine field of that order, which would split it."], "caution": "The crystal's structure or ground state is in some doubt; see the notes after the results.", "structure": {"cell": {"a": 15.751, "b": 3.606, "c": 7.351, "beta": 101.44}, "sites": [["Ti", "4i", 0.1668, 0, 0.0766], ["Ti", "4i", 0.4977, 0, 0.7568], ["As", "2a", 0, 0, 0], ["Se", "2c", 0, 0, 0.5], ["Se", "4i", 0.3314, 0, 0.1782], ["Se", "4i", 0.3353, 0, 0.6773]], "relaxed_in": "r²SCAN", "starting_structure": "a calculated one from the Alexandria database"}, "values": {"sites": {"Ti1": {"Vzz_1e21_V_per_m2": -1.66, "asymmetry": 0.61, "isotope": "49Ti", "quadrupole_coupling_size_MHz": 9.92, "highest_NQR_line_MHz": 2.04}, "Ti2": {"Vzz_1e21_V_per_m2": -0.85, "asymmetry": 0.39, "isotope": "49Ti", "quadrupole_coupling_size_MHz": 5.09, "highest_NQR_line_MHz": 1.07}, "As": {"Vzz_1e21_V_per_m2": 1.14, "asymmetry": 0.15, "Vzz_axis": "along a", "isotope": "75As", "quadrupole_coupling_size_MHz": 8.61, "highest_NQR_line_MHz": 4.32}, "Se1": {"Vzz_1e21_V_per_m2": -12.5, "asymmetry": 0.08}, "Se2": {"Vzz_1e21_V_per_m2": 3.01, "asymmetry": 0.74}, "Se3": {"Vzz_1e21_V_per_m2": -2.63, "asymmetry": 0.42}}}, "ground_state": {"method": "r²SCAN", "program": "dft", "energy_above_hull_meV_per_atom": 72, "magnetic_order": "antiferromagnetic", "kind_of_order_is_decided_in_this_method": false}, "notes_on_the_results": {"notes": ["By Löwdin's projections, As's p orbital along the axis of Vzz holds 1.33 electrons, and the two across it 1.33 each on average. These counts move charge from anions to cations, so they compare only between sites with like neighbours, and to about 0.03 electron. In our tests an imbalance of under 0.2 electron followed the gradient poorly.", "At Ti1, Ti2, Se1, Se2 and Se3, a coarser mesh of k-points may change the gradient by up to a quarter, or by 0.04 × 10²¹ V/m² where it is small.", "The remaining notes are on the crystal's structure and ground state.", "The magnetic order is undecided, since the lowest states are too close to rank with confidence. Only some starts reach its moments, and DFT often gives such a metal moments that the real one lacks, so this one's may not be real."]}, "run_times": {"this_property": ["r²SCAN single point with electric field gradients, 2 runs (20 atoms, spin-polarised): 2.3 min (245 k-points) and 3.5 min (486 k-points) on 16 vCPUs (AMD EPYC).", "r²SCAN single point (20 atoms, 280 k-points, spin-polarised): 3.3 min on 16 vCPUs (AMD EPYC).", "Together these used 2.4 vCPU-hours."]}}